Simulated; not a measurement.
{"formula": "Ti3Si", "space_group": "Pmmn", "property": "relaxed structure and formation energy", "method": {"name": "r²SCAN", "program": "dft", "known_error": "On alloys and other crystals with few anions or none in our tests, it missed measured formation enthalpies by 0.05 eV per atom and volumes by 1.5% on average. Its competing phases and elements may have used any of our builds. Put on one zero, their energies agreed within 0.13 meV per atom in nine of ten, but about one magnetic run in fifty ended in another state."}, "notes": ["A learned potential took the relaxation's first steps, and DFT finished it. No distortion of lower symmetry was looked for, except any that an order of spins or orbitals brings, so the crystal may be unstable against one.", "The hull is built from a list of measured and predicted phases of these elements, in the same method. Most of those were relaxed by a learned potential and then loosely by DFT, which in a few left the potential's cell as it was.", "In our tests the cohesive energies of 22 transition metals missed by 0.4 eV per atom on average, and a compound carries its elements' errors in proportion.", "The states at the Fermi level are averaged over about 0.1 eV.", "A label such as Ti1 counts that element's sites, in the structure's order.", "The formation energy is relative to ω-Ti (lower in r²SCAN than its usual form) and diamond Si."], "structure": {"origin_choice": 2, "cell": {"a": 4.475, "b": 5.398, "c": 5.113}, "sites": [["Ti", "2a", 0.25, 0.25, 0.1188], ["Ti", "4e", 0.25, 0.0029, 0.6495], ["Si", "2b", 0.25, 0.75, 0.1745]], "relaxed_in": "r²SCAN", "before_relaxation": {"source": "a calculated one from the Open Quantum Materials Database", "space_group": "Pmmn", "origin_choice": 2, "cell": {"a": 4.482, "b": 5.392, "c": 5.121}, "sites": [["Ti", "2a", 0.25, 0.25, 0.1194], ["Ti", "4e", 0.25, 0.0023, 0.6496], ["Si", "2b", 0.25, 0.75, 0.1747]]}}, "values": {"formation_energy_eV_per_atom": -0.479, "energy_above_hull_meV_per_atom": 56, "cohesive_energy_eV_per_atom": 5.16, "band_gap_eV": 0.0, "states_at_fermi_level_per_eV_per_atom": 0.61, "unenhanced_sommerfeld_coefficient_mJ_per_K2_per_mol_of_atoms": 1.43, "density_g_per_cm3": 4.62, "volume_Å3_per_atom": 15.44, "magnetic_order": "none", "dimensions_of_bonding": 3, "is_polar": false, "nearest_neighbours_Å": {"Ti–Ti": 2.67, "Ti–Si": 2.69}, "neighbours": {"Ti1": "4 Si (2 at 2.69 and 2 at 2.71 Å) and 8 Ti (2 at 2.75, 4 at 2.88 and 2 at 3.02 Å) [anticuboctahedron]", "Ti2": "8 Ti at 2.67 to 3.02 Å and 4 Si (2 at 2.76, 1 at 2.79 and 1 at 3.01 Å) [anticuboctahedron]", "Si": "12 Ti at 2.69 to 3.01 Å [anticuboctahedron]"}, "shortest_distances_of_other_pairs_Å": {"Si–Si": 3.93}, "lowest_mixture_of_other_formulas": [{"formula": "Ti2Si", "space_group": "I4/mcm", "share_of_atoms": 0.75, "formation_energy_eV_per_atom": -0.714, "structure_is_by_analogy": true}, {"formula": "Ti", "share_of_atoms": 0.25}], "energy_above_that_mixture_meV_per_atom": 56}, "notes_on_the_results": {"notes": ["Another structure of this formula, one from the Materials Project in space group P4_2/n, lies 48 meV per atom below the crystal. That structure has a formation energy of −0.527 eV per atom and 16.4 Å³ per atom, and is listed with 32 atoms in its primitive cell. On its own mesh of k-points, that structure's gap is zero in r²SCAN. The Materials Project or the COD lists a sample in that space group.", "No lower state came from starting with parallel or opposed spins."]}, "run_times": {"relaxation_and_ground_state": ["The learned potential PET-MAD, first guess at the structure, which DFT may not use (8 atoms): 12 s on 4 vCPUs (AMD EPYC).", "r²SCAN single point, 9 runs (8 atoms): from 8 s (256 k-points, light settings) to 28 s (256 k-points, spin-polarised, light settings) on 4 vCPUs, summing to 2.6 min.", "r²SCAN single point, 2 runs (16 atoms, 128 k-points, spin-polarised, light settings): 12 to 15 s each on 16 vCPUs (AMD EPYC).", "r²SCAN relaxation (8 atoms, 300 k-points, 7 steps): 9 s on 16 vCPUs (AMD EPYC).", "r²SCAN single point with band energies (8 atoms, 360 k-points, bands at 305 k-points): 7 s on 16 vCPUs (AMD EPYC).", "Together these used 23 vCPU-minutes."]}}